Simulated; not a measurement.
{"formula": "FrCuAm2S4", "space_group": "Cmcm", "property": "orbital make-up of the electronic states", "method": {"name": "r²SCAN+rVV10, with Löwdin's projections of the states", "program": "our DFT code", "known_error": "In our tests on 61 crystals, our DFT code and VASP agreed within 0.05 eV on a centre and 1 point on a share nine times in ten, but another choice of orbitals often changes a share by 10 to 60% of itself, and typically moves a centre by 0.1 eV, or by 0.3 for an early metal's d and 0.7 for a metal's p."}, "notes": ["Our DFT code projects the states on free atoms' orbitals, made orthogonal by Löwdin's method, and our own script averages over energy, so counts and shares are approximate.", "A shell's centre is the mean energy of the middle 80% of its filled states, over all its element's atoms, and its marks are the means around their 10% and 90% points. Its count includes its share of the bonds, so a formally empty shell has one too.", "Energies are from the Fermi level, and states are counted down to −12 eV, or −17 for Am 6d and S 3p. A shell may have gaps between its marks, so its centre is a mean and needn't be a level. Weight in a distant band can pull a mark far out, and the centre too.", "In reality the 5f states of Am are much changed by spin–orbit coupling and by correlation, which are left out, so their figures are only a rough guide.", "Densities of states are of both spins, and are converged to about 5%, except beside narrow peaks and in dips. Those at the Fermi level are averaged over about 0.1 eV, so beside a steep edge they take in its tail.", "The empty d shell of Fr isn't projected on, though those of Ca, Sr and Ba are. So the other atoms' figures take in part of that weight, and can read up to about a fifth higher than they would beside one of those three.", "The rest of the states lies in shells that aren't named, such as most elements' outer s, or in no orbital, as between the atoms. Most metals' empty p shells aren't projected on, so their neighbours' counts and shares take in part of that weight.", "The d shell of Am is wide enough to take in part of the neighbours' states, so its weight in the filled states and at the Fermi level can be too high.", "The remaining notes are on the crystal's structure and ground state.", "Nearly all the compounds of Am and Fr from which the hull is built are copies of like elements' compounds, so a missing competing phase is likelier than usual.", "A partly filled 5f shell has several states in r²SCAN, and a calculation can end in one that is up to 0.1 eV per atom above the lowest, with another gap and another ranking of the magnetic orders. In our tests, r²SCAN's volumes for metals with moments on americium ran from 4 to 15% too large. In our tests against measurement, r²SCAN bound trivalent americium too weakly, by about 0.8 eV for each Am atom, and tetravalent by 0.4. So it can make americium divalent where it really isn't.", "The ground state's moments on americium are the spins alone, without the orbital moments that spin–orbit coupling brings. In trivalent americium, the usual kind, the orbital moment cancels the spin, so americium may really have no moment.", "DFT can miss strong correlation in the 5f bands of americium, so the real states at the Fermi level may be quite different.", "r²SCAN+rVV10 can give a metal moments that are too large, or that the real one lacks, and can choose the wrong order."], "caution": "The crystal's structure or ground state is in some doubt; see the notes after the results.", "structure": {"cell": {"a": 4.058, "b": 14.314, "c": 13.924}, "sites": [["Fr", "4c", 0, 0.1012, 0.25], ["Cu", "4c", 0, 0.8285, 0.25], ["Am", "8f", 0, 0.3662, 0.0565], ["S", "4a", 0, 0, 0], ["S", "4c", 0, 0.4092, 0.25], ["S", "8f", 0, 0.2548, 0.6082]], "relaxed_in": "r²SCAN+rVV10", "starting_structure": "a guess, made by putting other elements into another crystal's structure, with its cell estimated from like compounds, by learned potentials and a fit to DFT's volumes"}, "values": {"filled_shells": {"Cu 3d": {"electrons_per_atom": 9.6, "centre_eV": -2.43, "lower_mark_eV": -4.0, "upper_mark_eV": -1.1}, "Am 6d": {"electrons_per_atom": 1.9, "centre_eV": null, "lower_mark_eV": null, "upper_mark_eV": -1.5}, "Am 5f": {"electrons_per_atom": 6.5, "centre_eV": -0.7, "lower_mark_eV": -1.7, "upper_mark_eV": -0.3}, "S 3p": {"electrons_per_atom": 4.7, "centre_eV": -3.0, "lower_mark_eV": -4.6, "upper_mark_eV": -1.3}}, "states_at_the_fermi_level_per_eV_per_atom": 0.63, "mean_states_per_eV_per_atom_in_ranges_from_the_fermi_level": {"−1.5 to 0 eV": 1.35, "−0.3 to 0 eV": 0.67, "0 to 0.3 eV": 0.56, "0 to 1.5 eV": 0.17}, "shares_at_the_fermi_level_percent": {"Am 5f": 64, "S 3p": 23, "Cu 3d": 6, "Am 6d": 3, "the rest": 3}, "states_at_the_fermi_level_per_eV_per_atom_of_its_element": {"Cu 3d": 0.32, "Am 6d": 0.083, "Am 5f": 1.61, "S 3p": 0.29}}, "ground_state": {"method": "r²SCAN+rVV10", "program": "our DFT code", "energy_above_hull_meV_per_atom": 0, "magnetic_order": "ferromagnetic"}, "notes_on_the_results": {"notes": ["Part of Am 6d lies far down, among the s bands, which pull its lower mark down to −12.8 eV, and can pull its centre too, which comes out at −4.94 eV, so neither is given as a value.", "Within 1.5 eV of the Fermi level the density of states, per eV and atom and averaged over about 0.1 eV, is highest (3.12) at −0.70 eV. It stays above half of that from −0.88 to −0.43 eV. Unaveraged, it is under 0.002, as in a gap or a very light band, from about +0.72 to +1.27 eV.", "The remaining notes are on the crystal's structure and ground state.", "Spin–orbit coupling takes the ground state's density of states at the Fermi level from 0.63 to 0.82 per eV per atom. So large a change may come from a sharp peak, and is then unreliable."]}, "run_times": {"this_property": ["Our DFT code, r²SCAN+rVV10 single point with density of states (16 atoms, 243 k-points, 1,445-point k-mesh for the density of states, spin-polarised): 5.8 min on 16 vCPUs (Intel Xeon)."]}}